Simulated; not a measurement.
{"formula": "Zr2Fe3Cu", "space_group": "P6_3/mmc", "property": "plasma frequency and Fermi velocity", "method": {"name": "r²SCAN", "program": "The DFT code and BoltzTraP2 26.3.1", "known_error": "In our tests on 28 metals, its plasma frequencies missed the measured ones by 13% in the median and were mostly too high, most of all in the magnets Fe and FeSn, at 1.7 and 2.6 times the measured."}, "notes": ["BoltzTraP2 interpolated the bands from 105 irreducible k-points. The sums over the Fermi surface are at 300 K, without spin–orbit coupling. The plasma frequency is Drude's, unscreened. All electrons are taken to have one mean free path λ, which isn't calculated. Correlations that make electrons heavier are left out.", "These are the figures of the magnetic order that is given, and can change much with that order.", "The remaining notes are on the crystal's structure and ground state.", "r²SCAN puts the magnetic metals Cr, Fe and Co too low in energy beside many of their compounds, so one that has been made can seem unstable, most of all where that element is among its competing phases.", "r²SCAN can give a metal moments that are too large, or that the real one lacks, and can choose the wrong order."], "values": {"plasma_frequency_eV": 2.2, "rms_fermi_velocity_1e5_m_per_s": 2.01, "resistivity_times_mean_free_path_1e-16_ohm_m2": 22.7, "lowest_plasma_frequency_eV": 2.16, "highest_plasma_frequency_eV": 2.23, "resistivity_times_mean_free_path_along_best_axis_1e-16_ohm_m2": 19.1, "resistivity_times_mean_free_path_along_worst_axis_1e-16_ohm_m2": 25.1}, "structure": {"cell": {"a": 4.972, "c": 8.275}, "sites": [["Zr", "4f", "1/3", "2/3", 0.0637], ["Fe", "6h", 0.8308, 0.6616, 0.25], ["Cu", "2a", 0, 0, 0]], "relaxed_in": "r²SCAN", "starting_structure": "a calculated one from the Alexandria database"}, "ground_state": {"method": "r²SCAN", "program": "dft", "energy_above_hull_meV_per_atom": 64, "magnetic_order": "antiferromagnetic"}, "notes_on_the_results": {"notes": ["The plasma frequency is 2.23 eV in the ab plane and 2.16 along c, with a root mean square of 2.20. On their own k-mesh, these sums have 0.68 states per eV and atom at the Fermi level.", "The resistivity times λ is 25.1 × 10⁻¹⁶ Ω m² in the ab plane and 19.1 along c, with a harmonic mean of 22.7."]}, "run_times": {"this_property": ["r²SCAN single point with band energies, 3 runs (12 atoms, 600 k-points, spin-polarised): from 24 s (bands at 56 k-points) to 62 s (bands at 320 k-points) on 16 vCPUs, summing to 2.0 min.", "BoltzTraP2, band interpolation and Boltzmann transport, 2 runs (12 atoms, 16 bands): 5 s (56 irreducible k-points) and 6 s (105 irreducible k-points) on 4 vCPUs (Intel Xeon).", "Together these used 33 vCPU-minutes."]}}